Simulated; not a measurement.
{"formula": "Cr3Ga", "space_group": "Pm-3n", "property": "relaxed structure and ground state", "method": {"name": "r²SCAN0", "program": "dft", "in_general": "The crystal is relaxed with density functional theory in a plane-wave PAW code, using r²SCAN0, a hybrid of r²SCAN with a quarter of exact exchange, with spin. DFT starts from a learned potential's guess (PET-MAD or PET-OMat) where that lies near the starting structure, and from the starting structure too where the guess goes far. A few collinear magnetic orders are tried wherever a moment survives, and the relaxation keeps the starting symmetry unless such an order lowers it. All this is at 0 K, for perfectly ordered crystals, without zero-point energy, spin–orbit coupling, a Hubbard U or long-range dispersion forces. Here r²SCAN relaxes each crystal first and searches its magnetic orders. r²SCAN0 then relaxes it again on a coarser k-mesh, and its energy is corrected to the usual mesh by the change that r²SCAN shows between the two. In HSE06, where we tested it, that leaves an error of about 2 meV per atom in an insulator, and up to 20 in a metal. Where both functionals give a crystal no moments and a gap of over 0.15 eV, and r²SCAN shows that the coarser mesh displaces its structure, that is corrected in the same way.", "caveats": ["In a magnetic alloy or element, r²SCAN0 has several states of the d orbitals, and one of lower symmetry may lie below this one. In our tests in HSE06 one did in four of eight such metals, by 0.04 to 0.21 eV per atom."]}, "notes": ["In a magnetic alloy or element, r²SCAN0 has several states of the d orbitals, and one of lower symmetry may lie below this one. In our tests in HSE06 one did in four of eight such metals, by 0.04 to 0.21 eV per atom.", "r²SCAN0 began from r²SCAN's result, and ran on a coarser k-mesh. Its energy is corrected to the usual mesh by the change that r²SCAN shows between the two, which in a metal leaves it uncertain by 5 to 20 meV per atom."], "caution": "Some of these results are doubtful; see the notes after them.", "values": {"volume_Å3_per_atom": 15.68, "density_g_per_cm3": 5.98, "formation_energy_eV_per_atom": -0.114, "band_gap_eV": 0.0, "magnetic_order": "antiferromagnetic", "net_spin_moment_μB_per_formula_unit": 0.0, "largest_atomic_spin_moment_μB": 3.59}, "structure": {"cell": {"a": 5.006}, "sites": [["Cr", "6c", 0.25, 0, 0.5], ["Ga", "2a", 0, 0, 0]], "relaxed_in": "r²SCAN0", "starting_structure": "a measured one from the Crystallography Open Database", "before_relaxation": {"space_group": "Pm-3n", "cell": {"a": 4.652}, "sites": [["Cr", "6c", 0.25, 0, 0.5], ["Ga", "2a", 0, 0, 0]]}}, "measured": ["Measured at an unlisted temperature: a = 4.652 Å (Girgis, Journal of the Less-Common Metals 65, 1, 1979; COD 1524415). The relaxed volume is 24.6% larger."], "notes_on_the_results": {"notes": ["Relaxed Cr₃Ga: space group Pm-3n, 8 atoms in the primitive cell, 15.68 Å³ per atom, 5.98 g/cm³", "Neighbours: Cr has 10 Cr (2 at 2.50 and 8 at 3.07 Å) and 4 Ga at 2.80 Å. Ga has 12 Cr at 2.80 Å [icosahedron].", "Formation energy: −0.114 eV per atom, from antiferromagnetic bcc Cr (space group Im-3m) and α-Ga (space group Cmce).", "Magnetism: antiferromagnetic, with no net moment. Spins are opposed in all of the Cr–Cr pairs at 2.50 Å and in half at 3.07 Å. The spins form alternating (111) layers, 1.4 Å apart. The moments within atomic spheres, whose radii are about 0.4 of each atom's shortest bond and so grow with it, are Cr ±3.59 μB. This order is the lowest that a search in r²SCAN found from 23 collinear starts. In r²SCAN itself, the best order with opposed spins lies 204 meV per Cr below parallel spins.", "This order shifts atoms by up to 0.06 Å, which is averaged out in the structure above.", "r²SCAN had relaxed the crystal to 14.34 Å³ per atom.", "Band gap (r²SCAN0): none, so it is a metal."]}, "run_times": {"this_calculation": ["r²SCAN single point, 26 runs: from 3 s (8 atoms, 432 k-points, light settings) to 57 s (8 atoms, 686 k-points, spin-polarised) on 4 vCPUs, summing to 7.7 min.", "r²SCAN single point, 9 runs (16 atoms, spin-polarised): from 7 s (5×5×5 k-mesh, light settings) to 18 s (384 k-points) on 16 vCPUs, summing to 94 s.", "r²SCAN relaxation (8 atoms, 500 k-points, 5 steps): 5 s on 4 vCPUs (AMD EPYC).", "r²SCAN relaxation, 6 runs (spin-polarised): from 12 s (8 atoms, 500 k-points, 2 steps) to 32 s (16 atoms, 6×6×6 k-mesh, 9 steps) on 16 vCPUs, summing to 2.2 min.", "r²SCAN0 single point, 2 runs (8 atoms, 128 k-points, spin-polarised): 2.6 to 3.0 min each on 16 vCPUs.", "r²SCAN0 relaxation (8 atoms, 128 k-points, spin-polarised, 5 steps): 9.5 min on 16 vCPUs (Intel Xeon).", "Together these used 5.6 vCPU-hours."]}}